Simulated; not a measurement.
{"formula": "ZnWO4", "space_group": "P2/c", "property": "the electronic and static permittivities, Born charges and optical vibrations at Γ", "method": {"name": "the dielectric response, starting from the crystal as relaxed in r²SCAN", "program": "our DFT code", "run_in": "r²SCAN", "as_run": ["Our DFT code calculated the response to a field and the vibrations at Γ by perturbation theory in r²SCAN, for the relaxed crystal."], "by_quantity": ["birefringence: r²SCAN, of the electrons alone, at long wavelengths; in size", "refractive index: r²SCAN, of the electrons alone, at long wavelengths"], "in_general": "Perturbation theory gives the electronic permittivity and, except in most magnets, the Born charges. Where it can't take the ground state's functional, another stands in. Harmonic vibrations give the ions' part. Against measurements, r²SCAN's electronic permittivity was typically 5% off (HSE06's 2%), at worst 31% high or 66% low, and the top frequency 3%. Across 120 crystals, r²SCAN's static permittivity was typically 4% off below 20, and 21% above. Our DFT code gives the electrons' response and force constants. A repeat uses VASP. Our own scripts take slopes where runs give only forces or Berry phases, impose symmetry and sum rules, find the modes, and apply Gonze and Lee's formulas."}, "notes": ["Our DFT code calculated the response to a field and the vibrations at Γ by perturbation theory in r²SCAN, for the relaxed crystal."], "values": {"electronic_permittivity": 4.9, "static_permittivity": 17.8, "refractive_index": 2.215, "birefringence": 0.16, "lowest_optical_vibration_at_Γ_in_cm⁻¹": 87, "highest_vibration_at_Γ_without_the_longitudinal_shift_in_cm⁻¹": 901, "highest_vibration_at_Γ_with_the_longitudinal_shift_in_cm⁻¹": 901}, "structure": {"cell": {"a": 4.675, "b": 5.725, "c": 4.912, "beta": 90.57}, "sites": [["Zn", "2e", 0, 0.1797, 0.25], ["W", "2f", 0.5, 0.683, 0.25], ["O", "4g", 0.2438, 0.124, 0.5969], ["O", "4g", 0.2832, 0.394, 0.0635]], "relaxed_in": "r²SCAN", "starting_structure": "a measured one from the Crystallography Open Database"}, "notes_on_the_results": {"notes": ["Electronic permittivity ε∞, with the ions held: 4.63 along b, and from 4.75 to 5.34 in the plane of a and c, with a mean of 4.90. Well below the gap and above the vibrations, the mean gives a refractive index of 2.215, and the birefringence is 0.160.", "Born charges in e, as means over directions: Zn +2.87 (principal values +2.62, +2.63 and +3.36), W +6.18 (principal values +5.15, +5.82 and +7.56), O1 −2.17 (principal values −4.10, −1.39 and −1.01), O2 −2.36 (principal values −3.84, −2.22 and −1.01).", "Static permittivity, with the ions free and the cell held: 14.3 along b, and from 17.2 to 21.9 in the plane of a and c, with a mean of 17.8. Of the 12.9 that the ions add to the mean, 3.35 comes from the vibration at 240 cm⁻¹ (kinetic energy 84% O and 14% W), 1.95 from that at 143 cm⁻¹ (51% Zn, 37% O and 11% W) and 1.49 from that at 156 cm⁻¹ (79% Zn and 15% W). The polar vibrations' mean frequency, weighted by what each adds and taken over inverse squares, is 211 cm⁻¹.", "Optical vibrations at Γ, without the longitudinal shift, run from 87 to 901 cm⁻¹, and number 33. The lowest one's kinetic energy is 77% W and 16% Zn, and the highest one's 97% O. With the field that a long polar wave brings, the polar vibrations reach 897 cm⁻¹ at most, so the highest frequency is still the 901 of one that isn't polar."]}, "run_times": {"this_calculation": ["Our DFT code, r²SCAN DFPT Γ-point phonons, permittivity and Born charges with their ground state (12 atoms, 72 k-points, 288-point k-mesh for the field's response in a reduced basis, 8×8×8 k-mesh for the sum of the electric susceptibility): 5.0 min on 16 vCPUs (Intel Xeon)."]}}